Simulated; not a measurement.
{"formula": "Bi2MnSbO8", "space_group": "Cmmm", "property": "magnetic ground state among collinear orders", "method": {"name": "r²SCAN+U (U = 1.7 eV on Mn)", "program": "dft", "known_error": "On oxides and halides with a U in our tests, it told rightly whether a magnet has a net moment or is an antiferromagnet in 158 of 184, missed measured ordered moments by 0.3 μB on average, and gave an order to 10 of 11 that really have none. Its competing phases and elements may have used one too. Put on one zero, their energies agreed within 0.13 meV per atom in nine of ten, but about one magnetic run in fifty ended in another state."}, "notes": ["The moments are spins alone, and a site's is that within a sphere whose radius is about 0.4 of its atom's shortest bond.", "A label such as O1 counts that element's sites, in the structure's order.", "The values with spin–orbit coupling rest on a further run, with no atom moved and the spins started along c. All the others leave it out."], "caution": "Some of these results are doubtful; see the notes after them.", "values": {"magnetic_order": "antiferromagnetic", "kind_of_order_is_decided_in_this_method": false, "net_moment_μB_per_formula_unit": 0.0, "site_moments_μB": {"Mn": [3.56, -3.56], "O1": [0.09, -0.09]}, "with_spin_orbit": {"sizes_of_spin_moments_μB": {"Mn": 3.57}}, "without_it_on_the_same_k_points": {"sizes_of_spin_moments_μB": {"Mn": 3.56}}, "list_of_orders": [{"order": "the ground state's order (spins opposed in all of the Mn–Mn pairs at 4.84 Å and none at 6.73 Å)", "energy_meV_per_magnetic_atom": -37}, {"order": "spins opposed in all of the Mn–Mn pairs at 4.84 Å and all at 6.73 Å", "energy_meV_per_magnetic_atom": -25}, {"order": "spins opposed in half of the Mn–Mn pairs at 4.84 Å and all at 6.73 Å", "energy_meV_per_magnetic_atom": -5.0}, {"order": "spins opposed in half of the Mn–Mn pairs at 4.84 Å and none at 6.73 Å", "energy_meV_per_magnetic_atom": -4.9}, {"order": "parallel spins", "energy_meV_per_magnetic_atom": 0}]}, "structure": {"cell": {"a": 6.778, "b": 6.911, "c": 6.72}, "sites": [["Bi", "4k", 0, 0, 0.2461], ["Mn", "2b", 0.5, 0, 0], ["Sb", "2c", 0.5, 0, 0.5], ["O", "4g", 0.2146, 0, 0], ["O", "4h", 0.2066, 0, 0.5], ["O", "8n", 0, 0.3182, 0.266]], "relaxed_in": "r²SCAN+U (U = 1.7 eV on Mn)", "starting_structure": "a calculated one from the Alexandria database"}, "ground_state": {"method": "r²SCAN+U", "program": "dft", "energy_above_hull_meV_per_atom": 156}, "notes_on_the_results": {"notes": ["By their coarse meshes of k-points, the list's energies can be several meV off.", "Spins are opposed in all of the Mn–Mn pairs at 4.84 Å and in none at 6.72 Å. The spins form alternating (010) layers, 3.5 Å apart.", "This is the lowest state found from six collinear starts. The list's distances and energies, per Mn, are from rougher runs with fewer k-points, on the structure relaxed from parallel spins. With the two compared states relaxed and with the full k-points, this state lies 31 meV per Mn below parallel spins. The list leaves out further states, from +4.1 up.", "The electrons with a U may settle in several states, and this is the lowest that a search found in this cell.", "The crystal comes out as a metal with its U, which suits insulators: a U favours moments, and an order of charges or orbitals that would open a gap can be missed."]}}